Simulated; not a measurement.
{"formula": "Cd3BeSe4", "space_group": "P-43m", "property": "surface energy and band edges", "of": {"face": "(2 1 0)", "terminations": ["Se, with 2 Cd at 0.45 Å beneath it as cut", "Se, with CdBe at 0.59 Å beneath it as cut"]}, "method": {"name": "r²SCAN+rVV10 on a slab, with HSE06 for the band edges that are marked so", "program": "dft", "known_error": "In our tests on ten faces, ionisation energies were on average 0.4 eV off in HSE06 and 0.8 in r²SCAN, and up to 1.1 and 1.7 too low (MgO), and seven faces' affinities 0.3 and 0.4 eV off on average, and up to 0.9 and 1.2; the surface energy is untested."}, "notes": ["The band edges are the crystal's own, and leave out the face's states in the gap, which either side may hold.", "The cut breaks 9.1 Cd–Se (2.64 Å) and 1.3 Be–Se (2.27 Å) bonds per nm², for the two new faces together.", "The slab's two sides differ, so its energy and stress are their means, and any pair of numbers is in the order of the terminations.", "The slab is bare and stoichiometric. A learned potential (PET-OMat) chose its cut and starting positions, from which r²SCAN+rVV10 relaxed it, with its middle held. A reconstruction may have been missed.", "The remaining notes are on the crystal's structure and ground state.", "The gap in r²SCAN+rVV10 is typically 20 to 30% too narrow, by our tests."], "caution": "Some of these results are doubtful; see the notes after them.", "structure": {"cell": {"a": 5.855}, "sites": [["Cd", "3c", 0, 0.5, 0.5], ["Be", "1a", 0, 0, 0], ["Se", "4e", 0.2238, 0.2238, 0.2238]], "relaxed_in": "r²SCAN+rVV10", "starting_structure": "a calculated one from the Alexandria database", "slab": {"atoms": 48, "thickness_A": 15.7, "surface_cell": {"a": 5.85, "b": 13.09, "gamma": 90.0}}}, "values": {"mean_surface_energy_J_per_m2": 0.72, "ionisation_energy_eV": [6.18, 6.56], "electron_affinity_eV": [4.55, 4.93], "ionisation_energy_hse06_eV": [6.44, 6.86], "electron_affinity_hse06_eV": [4.32, 4.74], "filled_surface_states_above_valence_top_eV": 0.98, "mean_tensile_surface_stress_averaged_over_directions_N_per_m": 0.2, "outer_atoms_move_out_from_slab_middle_A": [{"Se": 0.31}, {"Se": 0.07}]}, "ground_state": {"method": "r²SCAN+rVV10", "program": "dft", "energy_above_hull_meV_per_atom": 37, "magnetic_order": "none"}, "notes_on_the_results": {"notes": ["Relaxing moves Cd atoms by up to 2.3 Å, so the values are of a face that has rearranged, and may no longer end as it was cut.", "Another cut of this face gives 0.76 J/m²."]}, "run_times": {"this_property": ["The learned potential PET-OMat, first guess at the structure, which DFT may not use (8 atoms): 10 s on 4 vCPUs (AMD EPYC).", "The learned potential PET-OMat, screening and relaxations of candidate slabs, 3 runs (at most 128 atoms): from 57 s (1 face) to 4.1 min (9 faces) on 16 vCPUs (AMD EPYC), summing to 6.4 min.", "r²SCAN+rVV10 single point, 12 runs (cell with vacuum): from 11 s (32 atoms, 16 k-points) to 2.9 min (48 atoms, 50 k-points) on 16 vCPUs (AMD EPYC), summing to 9.6 min.", "r²SCAN+rVV10 single point, 9 runs: from 8 s (8 atoms, 72 k-points) to 51 s (8 atoms, 1,250 k-points) on 4 vCPUs (AMD EPYC), summing to 3.2 min.", "r²SCAN+rVV10 relaxation in a fixed cell, 8 runs (cell with vacuum): from 14 s (24 atoms, 9 k-points, 5 steps) to 2.8 min (96 atoms, 4 k-points, 7 steps) on 16 vCPUs (AMD EPYC), summing to 8.3 min.", "r²SCAN+rVV10 single point with band energies, 4 runs (cell with vacuum): from 39 s (32 atoms, 16 k-points, bands at 20 k-points) to 4.6 min (96 atoms, 4 k-points, bands at 12 k-points) on 16 vCPUs (AMD EPYC), summing to 8.6 min.", "r²SCAN+rVV10 single point with band energies, 2 runs (8 atoms, bands at 1 k-point): 5 s (54 k-points) and 7 s (32 k-points) on 4 vCPUs (AMD EPYC).", "HSE06 single point with band energies (8 atoms, 54 k-points, bands at 1 k-point): 20 s on 16 vCPUs (AMD EPYC).", "HSE06 single point, 4 runs (cell with vacuum): from 30 s (24 atoms, 9 k-points) to 3.0 min (64 atoms, 2 k-points) on 16 vCPUs (AMD EPYC), summing to 7.0 min.", "Together these used 11 vCPU-hours.", "These runs were for 4 cuts of its faces together."]}}